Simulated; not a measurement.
{"formula": "CrSnO4", "space_group": "P2_1/c", "property": "relaxed structure and formation energy", "method": {"name": "r²SCAN+U (U = 1 eV on Cr)", "program": "dft", "known_error": "On oxides and halides with a U in our tests, it missed measured formation enthalpies by 0.03 eV per atom and volumes by 1% on average. Its competing phases and elements may have used any of our builds. Put on one zero, their energies agreed within 0.13 meV per atom in nine of ten, but about one magnetic run in fifty ended in another state."}, "notes": ["A learned potential took the relaxation's first steps, and DFT finished it. No distortion of lower symmetry was looked for, except any that an order of spins or orbitals brings, so the crystal may be unstable against one.", "The values with spin–orbit coupling rest on a further run, with no atom moved and the spins started along c. All the others leave it out.", "The hull is built from a list of measured and predicted phases of these elements, in the same method. Most of those were relaxed by a learned potential and then loosely by DFT, which in a few left the potential's cell as it was.", "The energies of the metals with a U, and of O₂, F₂ and Cl₂, each have a shift that is fitted to measured formation enthalpies.", "A label such as O1 counts that element's sites, in the structure's order.", "The formation energy is relative to Cr's fitted energy, grey Sn and O₂'s fitted energy.", "r²SCAN+U can choose the wrong magnetic order, or give one to a crystal that really has none."], "caution": "Some of these results are doubtful; see the notes after them.", "structure": {"cell": {"a": 5.484, "b": 4.6, "c": 5.497, "beta": 111.43}, "sites": [["Cr", "2a", 0, 0, 0], ["Sn", "2d", 0.5, 0, 0.5], ["O", "4e", 0.1345, 0.2089, 0.3377], ["O", "4e", 0.339, 0.6743, 0.6371]], "relaxed_in": "r²SCAN+U (U = 1 eV on Cr)", "before_relaxation": {"source": "a calculated one from the Alexandria database", "space_group": "P2_1/c", "cell": {"a": 5.575, "b": 4.666, "c": 5.588, "beta": 111.51}, "sites": [["Cr", "2a", 0, 0, 0], ["Sn", "2d", 0.5, 0, 0.5], ["O", "4e", 0.1361, 0.2084, 0.3385], ["O", "4e", 0.3387, 0.6754, 0.6385]]}}, "values": {"formation_energy_eV_per_atom": -1.953, "energy_above_hull_meV_per_atom": 69, "band_gap_eV": 0.34, "gap_is_direct": false, "least_direct_gap_eV": 0.41, "density_g_per_cm3": 6.04, "volume_Å3_per_atom": 10.75, "magnetic_order": "ferromagnetic", "kind_of_order_is_decided_in_this_method": true, "net_moment_μB_per_formula_unit": 2.0, "formation_energy_with_spin_orbit_eV_per_atom": -1.949, "band_gap_with_spin_orbit_eV": 0.34, "dimensions_of_bonding": 3, "is_polar": false, "nearest_neighbours_Å": {"Cr–O": 1.9, "Sn–O": 2.02}, "neighbours": {"Cr": "6 O (2 at 1.90, 2 at 1.91 and 2 at 1.98 Å) [CrO₆ octahedron, angles 82 to 98°]", "Sn": "6 O (2 at 2.02, 2 at 2.03 and 2 at 2.10 Å) [SnO₆ octahedron, angles 76 to 104°]", "O1": "2 Cr at 1.90 and 1.98 Å and 1 Sn at 2.10 Å", "O2": "1 Cr at 1.91 Å and 2 Sn at 2.02 and 2.03 Å"}, "shortest_distances_of_other_pairs_Å": {"Cr–Sn": 3.09, "Cr–Cr": 3.58, "Sn–Sn": 3.58}, "lowest_mixture_of_other_formulas": [{"formula": "CrO2", "space_group": "P4_2/mnm", "share_of_atoms": 0.5, "formation_energy_eV_per_atom": -2.077, "structure_is_from": "the Materials Project"}, {"formula": "SnO2", "space_group": "P4_2/mnm", "share_of_atoms": 0.5, "formation_energy_eV_per_atom": -1.968, "structure_is_from": "the Materials Project"}], "energy_above_that_mixture_meV_per_atom": 69}, "notes_on_the_results": {"notes": ["Through its 6 O, Cr shares edges with 2 Sn, and corners with 4 Cr (Cr–O–Cr 135°) and 4 Sn. Through its 6 O, Sn shares edges with 2 Cr, and corners with 4 Cr and 4 Sn (Sn–O–Sn 125°).", "Another structure of this formula, one built by analogy in space group C2/m, lies 11 meV per atom above the crystal.", "The relaxed crystal is itself among the listed phases, one from Alexandria.", "Occupations of the d shells' natural orbitals, out of 1 for each spin, with U = 1 eV on Cr: Cr, majority 0.98, 0.95, 0.47, 0.40, 0.38 and minority 0.31, 0.30, 0.18, 0.13, 0.08.", "The electrons with a U may settle in several states, and this is the lowest that a search found in this cell.", "The band gap is indirect, from a point near k = (0.5, 0, −0.43) to a point near k = (0.08, 0, 0.3). Both edges of the gap belong to the majority spin. The least direct gap within one spin lies at a point near k = (0.13, 0, 0.36). Here k is in the reciprocal axes of the conventional cell.", "In our tests on oxides of tetravalent or pentavalent Cr, so narrow a gap in r²SCAN with a U was typically a quarter of HSE06's. So it may be several times too narrow, though the only one that we could set against measurement was too wide."]}, "run_times": {"relaxation_and_ground_state": ["The learned potential PET-OMat, first guess at the structure, which DFT may not use (12 atoms): 10 s on 4 vCPUs (AMD EPYC).", "r²SCAN+U single point, 17 runs (12 atoms): from 9 s (90 k-points, light settings) to 20 s (90 k-points, spin-polarised, light settings) on 4 vCPUs (AMD EPYC), summing to 3.7 min.", "r²SCAN+U single point, 16 runs (spin-polarised): from 7 s (12 atoms, 120 k-points, light settings) to 25 s (48 atoms, 24 k-points, light settings) on 16 vCPUs, summing to 3.0 min.", "r²SCAN+U search for the lowest filling of the orbitals, 2 runs (12 atoms, 24 k-points, spin-polarised, light settings): 9 to 26 s each on 4 vCPUs (AMD EPYC).", "r²SCAN+U relaxation (12 atoms, 150 k-points, spin-polarised, 6 steps): 13 s on 16 vCPUs (AMD EPYC).", "r²SCAN+U single point with band energies, 3 runs (12 atoms, 288 k-points, spin-polarised): from 10 s (bands at 20 k-points) to 26 s (bands at 273 k-points) on 16 vCPUs (AMD EPYC), summing to 50 s.", "r²SCAN+U single point with band energies (12 atoms, 90 k-points, bands at 22 k-points, spin-polarised): 16 s on 4 vCPUs (AMD EPYC).", "r²SCAN+U+SOC single point with band energies (12 atoms, 90 k-points, bands at 22 k-points): 14 s on 16 vCPUs (AMD EPYC).", "Together these used 88 vCPU-minutes."]}}